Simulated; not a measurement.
{"formula": "TiWN2", "space_group": "P4/mmm", "property": "core-level shift in X-ray photoemission", "of": {"line": "W 4f", "reference": "tungsten, in space group 229"}, "method": {"name": "r²SCAN without spin–orbit coupling, with a core electron lifted to the Fermi level on one atom in a supercell of 64 atoms, and the valence electrons relaxed (ΔSCF). Our own script subtracts the reference crystal's result", "program": "VASP 6.6.1", "known_error": "In our tests on 43 lines of metals it missed the measured shifts by 0.3 eV on average, and Pd's and Pt's in intermetallics were about 0.6 too high."}, "notes": ["A positive shift is a higher binding energy than the reference's. The initial-state part is from the level's depth in the ground state, and the screening part is positive where the hole is screened less well than in the reference. Satellites, vibrations and surfaces are left out.", "The level's depth is from the crystal's own cell, and the screening part from two runs of the supercell with the same settings, with the hole and without. There the hole's atom is a species of its own, and the others may have softer PAW files.", "The reference was calculated at its measured structure."], "values": {"binding_energy_from_the_fermi_level_eV": 32.41, "binding_energy_shift_eV": 1.01, "initial_state_part_eV": 1.51, "screening_part_eV": -0.51, "counted_from": "the Fermi level", "reference_counted_from": "the Fermi level"}, "structure": {"cell": {"a": 3.027, "c": 4.275}, "sites": [["Ti", "1a", 0, 0, 0], ["W", "1d", 0.5, 0.5, 0.5], ["N", "1b", 0, 0, 0.5], ["N", "1c", 0.5, 0.5, 0]], "relaxed_in": "r²SCAN", "starting_structure": "an ordered model of a disordered alloy, made by putting other elements into a structure from the Materials Project or the Crystallography Open Database and relaxing it with the learned potential PET-OMat"}, "ground_state": {"method": "r²SCAN", "program": "our DFT code", "energy_above_hull_meV_per_atom": 317, "magnetic_order": "none"}, "run_times": {"this_property": ["VASP, r²SCAN ground state with its core levels, 2 runs: 26 s (1 atom, 24×24×24 k-mesh) and 71 s (4 atoms, 5,324 k-points) on 16 vCPUs (AMD EPYC).", "VASP, r²SCAN ΔSCF core-level binding energy from a ground state and a core-hole run, 2 runs: 5.2 min (27 atoms, 4×4×4 k-mesh) and 20 min (64 atoms, 36 k-points) on 16 vCPUs.", "Together these used 7.2 vCPU-hours.", "Its runs, timed or not, include those on its reference."]}}